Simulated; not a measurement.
{"formula": "HgCdTe2", "space_group": "Pmn2_1", "property": "point defect", "of": {"defect": "Cd vacancy"}, "method": {"name": "r²SCAN+rVV10 supercell at one k-point, searched from several starting structures in PBEsol, corrected for its size, and set against HSE06's band edges", "program": "VASP 6.6.1, with our DFT code for the band edges and the permittivity, and pydefect 0.10.1 for the correction"}, "notes": ["At a charge of 0 or above, the vacancy's holes can bond the anions around it in many ways. So further starting structures brought those anions together, or moved one towards the empty site. The most promising new structures, if any, were also relaxed in r²SCAN+rVV10, and count where it finds them clearly lower. A still lower one isn't ruled out.", "Only the nearest neighbours are listed, so longer bonds may be left out.", "The remaining notes are on the crystal's structure and ground state.", "The ground state's two gaps alone don't show whether spin–orbit coupling has inverted the bands.", "With spin–orbit coupling a gap in r²SCAN+rVV10 is usually too narrow, unless the bands are inverted, so it needn't be nearer the real one than the gap without."], "caution": "Some of these results are doubtful; see the notes after them.", "structure": {"cell": {"a": 4.604, "b": 7.965, "c": 7.568}, "sites": [["Hg", "2a", 0, 0.0829, 0], ["Cd", "2a", 0, 0.4177, 0.4997], ["Te", "2a", 0, 0.0841, 0.3739], ["Te", "2a", 0, 0.4173, 0.8729]], "relaxed_in": "r²SCAN+rVV10", "starting_structure": "a calculated one from the Alexandria database"}, "values": {"host_band_gap_eV": 0.72, "stable_charges": [0, -2], "transition_levels": [{"charges": "0/-2", "above_valence_band_eV": 0.29, "below_conduction_band_eV": 0.42}], "formation_energy_with_fermi_level_at_valence_band_top_eV": {"+3": 1.79, "+2": 1.31, "0": 1.22, "-2": 1.81}, "formation_energy_with_fermi_level_in_mid_gap_eV": 1.09, "growth_for_these_energies": {"favours_the_defect": "most", "chemical_potentials_from_elements_at_0_K_eV": {"Cd": -1.03}, "in_equilibrium_with": ["the phases into which the crystal would decompose, in its place", "elemental Te", "solid CdTe from the Materials Project"]}, "opposite_growth": {"chemical_potentials_from_elements_at_0_K_eV": {"Cd": -0.71}, "in_equilibrium_with": ["the phases into which the crystal would decompose, in its place", "elemental Hg", "solid CdTe from the Materials Project", "solid HgTe from the Materials Project"], "adds_to_formation_energy_eV": 0.32}}, "ground_state": {"method": "r²SCAN+rVV10", "program": "our DFT code", "energy_above_hull_meV_per_atom": 9, "magnetic_order": "none"}, "notes_on_the_results": {"notes": ["Charges from +4 to −2 were calculated, in a supercell of 48 atoms whose images lie 11.0 Å apart. There, at one mean-value k-point, away from Γ, VASP relaxed 31 defect structures with PBEsol, and then, with r²SCAN+rVV10, the best at each charge that the defect held. A relaxation stops, often at its first step in the second functional, once it is predicted to gain under 4 meV more in the first or 8 meV in the second, and that gain is counted. One that runs out of steps may have up to 50 meV left. The size correction (after Kumagai and Oba) uses a static permittivity of 13.5 to 14.5 by axis, from our DFT code's perturbation theory with r²SCAN. That functional gives this crystal a direct gap of only 0.34 eV, so the permittivity is a rough one, from a coarse k-mesh that avoids the points of high symmetry.", "Aligned by the mean electrostatic potential, HSE06's valence-band top lies 0.21 eV below r²SCAN+rVV10's, and its conduction-band bottom 0.21 eV above r²SCAN+rVV10's, whose gap is 0.30 eV with the supercell's settings. These values leave out spin–orbit coupling, which narrows the ground state's gap by 0.23 eV. Unless it is said below, a deep level stays put while those edges move, so its depth changes by that edge's shift.", "The level (0/−2) takes more than one electron at once (negative U), and there the charge −1 lies 0.14 eV higher by a hydrogen-like estimate. No positive state was found to be stable in the gap (though the crossing (+2/0) lies only 0.05 eV inside the valence band).", "At a charge of −2, its 4 nearest Te (at first 2.82 Å away) move about 0.3 Å inwards. At a charge of 0, its 4 nearest Te (at first 2.82 Å away) move by 0.3 to 0.7 Å inwards, and two Te have formed a bond of 2.83 Å.", "At a charge of +2 it or the atoms near it can rearrange, but the best such structure that was found misses being stable by 0.10 eV where it comes nearest: one Te atom nearby moves 2.4 Å, and then has 2 Te at 2.79 Å.", "These energies put the crystal 9 meV per atom above its competing phases of other formulas, which is within the functional's error, so it is taken as level with them, which narrows the chemical potentials' range or fixes them.", "With the Fermi level at the valence-band top, the formation energy is 2.29 eV at a charge of +4. By these runs that charge is never stable, and in a larger cell the defect may not keep it.", "Another form of this crystal is 5 meV per atom lower, so this one may be unstable to a distortion that this supercell can't hold.", "The remaining notes are on the crystal's structure and ground state.", "In r²SCAN+rVV10, a gap as narrow as this crystal's is often half the real one, or less."], "on_the_method": {"known_error": "This sort of defect wasn't checked systematically, but donors' levels deeper than 0.1 eV were 0.4 eV from measured ones on average, and anion vacancies' 0.6 eV; formation energies were 0.5 eV off for Schottky and Frenkel pairs, nearly all in halides, and a like calculation of neutral oxygen vacancies was 0.8 eV off."}}, "run_times": {"this_property": ["Our DFT code, r²SCAN single point, 2 runs (8 atoms): 10 s (45 k-points) and 20 s (144 k-points) on 4 vCPUs.", "Our DFT code, r²SCAN single point with band energies (8 atoms, 90 k-points, bands at 111 k-points): 14 s on 16 vCPUs (AMD EPYC).", "Our DFT code, r²SCAN single point with band energies, 2 runs (8 atoms, 90 k-points, bands at 4 k-points): 15 to 18 s each on 4 vCPUs (AMD EPYC).", "Our DFT code, HSE06 single point (8 atoms, 54 k-points): 1.8 min on 16 vCPUs (AMD EPYC).", "Our DFT code, r²SCAN single point with band energies (8 atoms, 72 k-points, bands at 4 k-points): 15 s on 4 vCPUs (AMD EPYC).", "Our DFT code, r²SCAN DFPT permittivity and Born charges with their ground state (8 atoms, 45 k-points): 3.0 min on 16 vCPUs (AMD EPYC).", "Our DFT code, r²SCAN DFPT Γ-point phonons with their ground state (8 atoms, 45 k-points): 15 min on 16 vCPUs (AMD EPYC).", "pydefect, finite-size charge corrections, 28 runs: 2 to 3 s each on 4 vCPUs (AMD EPYC), summing to 72 s.", "Its runs, timed or not, include those on the perfect crystal, and any on an element, but not those behind its hull of competing phases."]}}